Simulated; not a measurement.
{"formula": "CdGeP2", "space_group": "I-42d", "property": "point defect", "of": {"defect": "Mn on Ge's site"}, "method": {"name": "r²SCAN supercell at one k-point, searched from several starting structures in PBEsol, corrected for its size, and set against HSE06's band edges", "program": "VASP 6.6.1, with our DFT code for the band edges and the permittivity, and pydefect 0.10.1 for the correction", "known_error": "Twenty-nine levels of Ti to Cu, nearly all in tetrahedral semiconductors, were 0.2 eV from measured ones on average, but both in gaps of over 3.5 eV were 0.8 too high; formation energies were 0.5 eV off for Schottky and Frenkel pairs, nearly all in halides, and a like calculation of neutral oxygen vacancies was 0.8 eV off."}, "notes": ["Charges from +3 to −3 were calculated, in a supercell of 48 atoms whose images lie 10.6 Å apart. There, at one mean-value k-point, away from Γ, VASP relaxed 33 defect structures with PBEsol, and then, with r²SCAN, the best at each charge that the defect held. A relaxation stops, often at its first step in the second functional, once it is predicted to gain under 4 meV more in the first or 8 meV in the second, and that gain is counted. One that runs out of steps may have up to 50 meV left. The size correction (after Kumagai and Oba) uses a static permittivity of 13.2 to 13.3 by axis.", "Where Mn has a partly filled d or f shell, its levels are less sure, since r²SCAN misplaces such a shell.", "The remaining notes are on the crystal's structure and ground state.", "The gap in r²SCAN is typically 20 to 30% too narrow, by our tests."], "caution": "Some of these results are doubtful; see the notes after them.", "structure": {"cell": {"a": 5.76, "c": 10.828}, "sites": [["Cd", "4a", 0, 0, 0], ["Ge", "4b", 0, 0, 0.5], ["P", "8d", 0.2834, 0.25, 0.125]], "relaxed_in": "r²SCAN", "starting_structure": "a measured one from the Crystallography Open Database"}, "values": {"host_band_gap_eV": 1.67, "stable_charges": [1, 0, -1, -2], "transition_levels": [{"charges": "+1/0", "above_valence_band_eV": 0.24, "below_conduction_band_eV": 1.43}, {"charges": "0/-1", "above_valence_band_eV": 0.66, "below_conduction_band_eV": 1.01}, {"charges": "-1/-2", "above_valence_band_eV": 1.06, "below_conduction_band_eV": 0.6}], "formation_energy_with_fermi_level_at_valence_band_top_eV": {"+1": 1.05, "0": 1.29, "-1": 1.94, "-2": 3.01}, "formation_energy_with_fermi_level_in_mid_gap_eV": 1.11, "growth_for_these_energies": {"favours_the_defect": "most", "chemical_potentials_from_elements_at_0_K_eV": {"Mn": -0.85, "Ge": -0.07}, "in_equilibrium_with": ["solid CdP₂ from the Materials Project", "solid Cd₃P₂ from the Materials Project", "solid MnP from the Materials Project"]}, "unpaired_electrons": {"+1": 2, "0": 3, "-1": 4, "-2": 5}, "capture_of_a_carrier": {"charge_before": 0, "captures": "electron", "zero_phonon_line_eV": 1.02, "relaxation_energy_eV": 0.15, "mean_phonon_energy_meV": 28, "huang_rhys_factor": null, "classical_barrier_to_nonradiative_capture_eV": null, "emission_peak_if_radiative_eV": 0.87, "emission_width_at_300_K_eV": 0.22}}, "ground_state": {"method": "r²SCAN", "program": "our DFT code", "energy_above_hull_meV_per_atom": 0, "magnetic_order": "none"}, "notes_on_the_results": {"notes": ["Aligned by the mean electrostatic potential, HSE06's valence-band top lies 0.26 eV below r²SCAN's, and its conduction-band bottom 0.15 eV above r²SCAN's, whose gap is 1.26 eV with the supercell's settings. Unless it is said below, a deep level stays put while those edges move, so its depth changes by that edge's shift.", "At a charge of +1, with two unpaired electrons and 79% of the atoms' spin on one Mn, it has 4 P at 2.27 Å, where Ge had 4 P at 2.34 Å. At a charge of 0, with three unpaired electrons and 85% of the atoms' spin on one Mn, it has 4 P at 2.31 Å, where Ge had 4 P at 2.34 Å. At a charge of −1, with four unpaired electrons and 91% of the atoms' spin on one Mn, it has 4 P at 2.35 Å, where Ge had 4 P at 2.34 Å. At a charge of −2, with five unpaired electrons and 94% of the atoms' spin on one Mn, it has 4 P at 2.37 Å, where Ge had 4 P at 2.34 Å.", "At a charge of 0 the defect can capture an electron from the conduction-band bottom, which frees 1.02 eV. The atoms then move, by 2.6 amu^½ Å in mass-weighted distance, and give 0.15 eV to phonons, so the emission peaks at 0.87 eV. Of that relaxation, 0.04 eV is the correction for the cell's size, mostly for the ions' polarisation beyond it. The motion and its forces are only those within the cell. By the forces that set off that motion, the phonons' mean energy is 28 meV. That makes the band 0.15 eV wide at half its height in the cold, and 0.22 eV at 300 K. The classical barrier to capture and the Huang–Rhys factor are too sensitive to the small forces that were left on the initial structure to be given. Any error in HSE06's gap passes into these energies. Stiff modes rule the phonons' mean energy, so a Huang–Rhys factor made from it would be a lower bound. This isn't the light of a transition within Mn's own d or f shells, which wasn't calculated. In our tests in GaN, this method's emission peaks were 0.15 to 0.9 eV too low.", "These numbers aren't settled, and are only for information. With the Fermi level at the valence-band top, the formation energy came out at 3.00 eV at a charge of +3.", "With the Fermi level at the valence-band top, the formation energy is 5.75 eV at a charge of −3. By these runs that charge is never stable, and in a larger cell the defect may not keep it.", "Elemental Mn is taken as antiferromagnetic, body-centred cubic δ-Mn. That came out below α-Mn, the real form at room temperature, in the collinear magnetic orders that we calculated. With the Fermi level less than 0.17 eV below the conduction-band bottom its energy is below zero, so it would form until it had pushed the Fermi level back.", "The level (+1/0) lies inside r²SCAN's own valence band, and would leave the gap if it moved with that edge to HSE06's. Only the nearest neighbours are listed, so longer bonds may be left out."]}, "run_times": {"this_property": ["Our DFT code, r²SCAN single point (8 atoms, 75 k-points): 7 s on 4 vCPUs (Intel Xeon).", "Our DFT code, HSE06 single point with band energies (8 atoms, 75 k-points, bands at 3 k-points): 31 s on 16 vCPUs (AMD EPYC).", "Our DFT code, r²SCAN single point with band energies (8 atoms, 5×5×5 k-mesh, bands at 4 k-points): 11 s on 4 vCPUs (Intel Xeon).", "Our DFT code, r²SCAN DFPT Γ-point phonons, permittivity and Born charges with their ground state (8 atoms, 147 k-points, 256-point k-mesh for the field's response in a reduced basis): 2.2 min on 16 vCPUs (AMD EPYC).", "Our DFT code, r²SCAN DFPT permittivity and Born charges with their ground state (8 atoms, 600 k-points, 1,152-point non-uniform k-mesh for the field's response in a reduced basis): 15 min on 16 vCPUs (Intel Xeon).", "pydefect, finite-size charge corrections, 39 runs: 1 to 4 s each on 4 vCPUs, summing to 83 s.", "Its runs, timed or not, include those on the perfect crystal, and any on an element, but not those behind its hull of competing phases."]}}